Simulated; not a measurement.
{"formula": "GaPO4·H2O", "space_group": "C2/c", "property": "spin–orbit splittings at the band edges", "method": {"name": "r²SCAN with spin–orbit coupling", "program": "dft", "known_error": "In our tests on 11 semiconductors with no atom heavier than tellurium, r²SCAN's split-off energies were typically 5% under the measured ones (in Carrier and Wei, arXiv:cond-mat/0403409), while its gaps are usually too narrow, and its spin splittings have had only one test against measurement (Sakano et al., arXiv:1205.3005)."}, "notes": ["The bands, and so the gap, were made self-consistent with spin–orbit coupling, with no atom moved.", "The crystal has an inversion, which with time reversal keeps every level twofold, so no band's spins are split.", "The remaining notes are on the crystal's structure and ground state.", "The gap in r²SCAN is typically 20 to 30% too narrow, by our tests."], "values": {"r²SCAN_gap_without_the_coupling_eV": 5.15, "r²SCAN_gap_with_the_coupling_eV": 5.15, "valence_top_at": "Γ", "conduction_bottom_at": "Γ", "valence_spin_splitting_meV": 0, "valence_spin_splitting_coefficient_α_eV_Å": 0, "conduction_spin_splitting_meV": 0, "conduction_spin_splitting_coefficient_α_eV_Å": 0}, "structure": {"cell": {"a": 6.618, "b": 7.661, "c": 7.25, "beta": 114.6}, "sites": [["Ga", "4c", 0.25, 0.25, 0], ["H", "8f", 0.0915, 0.0412, 0.7003], ["P", "4e", 0, 0.4187, 0.25], ["O", "4e", 0, 0.8819, 0.25], ["O", "8f", 0.0271, 0.306, 0.0887], ["O", "8f", 0.2095, 0.4647, 0.8479]], "relaxed_in": "r²SCAN", "starting_structure": "a guess, made by putting other elements into another crystal's structure, and relaxing or resizing it with learned potentials"}, "ground_state": {"method": "r²SCAN", "program": "dft", "energy_above_hull_meV_per_atom": 0, "magnetic_order": "none"}, "notes_on_the_results": {"notes": ["Without the coupling, neither edge is a threefold level that lies clear of the other bands, so no split-off energy is given."]}, "run_times": {"this_property": ["r²SCAN+SOC single point with band energies (18 atoms, 63 k-points, with a search for the band edges over many further k-points): 15 s on 16 vCPUs (Intel Xeon)."]}}